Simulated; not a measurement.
{"formula": "MnSnCl4", "space_group": "Pmn2_1", "property": "relaxed structure and formation energy", "method": {"name": "r²SCAN+U+rVV10 (U = 1.7 eV on Mn)", "program": "dft", "known_error": "On oxides and halides with a U in our tests, it missed measured formation enthalpies by 0.03 eV per atom and volumes by 2% on average. Its competing phases and elements may have used any of our builds. Put on one zero, their energies agreed within 0.13 meV per atom in nine of ten, but about one magnetic run in fifty ended in another state."}, "notes": ["A learned potential took the relaxation's first steps, and DFT finished it. No distortion of lower symmetry was looked for, except any that an order of spins or orbitals brings, so the crystal may be unstable against one.", "The values with spin–orbit coupling rest on a further run, with no atom moved and the spins started along c. All the others leave it out.", "The hull is built from a list of measured and predicted phases of these elements, in the same method. Most of those were relaxed by a learned potential and then loosely by DFT, which in a few left the potential's cell as it was.", "The energies of the metals with a U, and of O₂, F₂ and Cl₂, each have a shift that is fitted to measured formation enthalpies.", "A label such as Cl1 counts that element's sites, in the structure's order.", "The formation energy is relative to Mn's fitted energy, grey Sn and Cl₂'s fitted energy.", "Our list of phases has no other structure of this formula, so none was compared.", "Its gap is called direct or indirect in the zone of the magnetic cell, which is twice as large as the crystal's primitive cell and folds its bands.", "In our tests on five chlorides and bromides, the gap in r²SCAN with a U was up to 1.5 eV too narrow.", "r²SCAN+U+rVV10 can choose the wrong magnetic order, or give one to a crystal that really has none."], "caution": "Some of these results are doubtful; see the notes after them.", "structure": {"cell": {"a": 8.739, "b": 7.239, "c": 4.976}, "sites": [["Mn", "2a", 0, 0.0685, 0], ["Sn", "2a", 0, 0.4854, 0.3723], ["Cl", "2a", 0, 0.0684, 0.5059], ["Cl", "2a", 0, 0.7374, -0.0065], ["Cl", "4b", 0.1943, 0.3158, 0.0275]], "relaxed_in": "r²SCAN+U+rVV10 (U = 1.7 eV on Mn)", "before_relaxation": {"source": "a calculated one from the Alexandria database", "space_group": "Pmn2_1", "cell": {"a": 8.942, "b": 6.676, "c": 6.388}, "sites": [["Mn", "2a", 0, 0.1388, 0], ["Sn", "2a", 0, 0.5252, 0.412], ["Cl", "2a", 0, 0.1656, 0.6368], ["Cl", "2a", 0, 0.8013, 0.0804], ["Cl", "4b", 0.1961, 0.3281, 0.1673]]}}, "values": {"formation_energy_eV_per_atom": -1.311, "energy_above_hull_meV_per_atom": 78, "band_gap_eV": 3.53, "gap_is_direct": false, "least_direct_gap_eV": 3.67, "density_g_per_cm3": 3.33, "volume_Å3_per_atom": 26.23, "magnetic_order": "antiferromagnetic", "kind_of_order_is_decided_in_this_method": true, "net_moment_μB_per_formula_unit": 0.0, "formation_energy_with_spin_orbit_eV_per_atom": -1.305, "band_gap_with_spin_orbit_eV": 3.47, "dimensions_of_bonding": 2, "is_polar": true, "nearest_neighbours_Å": {"Mn–Cl": 2.4, "Sn–Cl": 2.62}, "neighbours": {"Mn": "5 Cl at 2.40 to 2.52 Å", "Sn": "6 Cl (3 at 2.62 to 2.71 and 3 at 3.09 to 3.13 Å) [1 more Cl at 3.59 Å]", "Cl1": "2 Mn at 2.46 and 2.52 Å (180° apart) and 1 Sn at 3.09 Å", "Cl2": "1 Mn at 2.40 Å and 1 Sn at 2.62 Å (Mn–Cl–Sn 133°)", "Cl3": "1 Mn at 2.47 Å and 2 Sn at 2.71 and 3.13 Å"}, "shortest_distances_of_other_pairs_Å": {"Mn–Sn": 3.54}, "lowest_mixture_of_other_formulas": [{"formula": "MnCl2", "space_group": "R-3m", "share_of_atoms": 0.5, "formation_energy_eV_per_atom": -1.635, "structure_is_from": "the Materials Project"}, {"formula": "SnCl2", "space_group": "Pnma", "share_of_atoms": 0.5, "formation_energy_eV_per_atom": -1.144, "structure_is_from": "the Materials Project"}], "energy_above_that_mixture_meV_per_atom": 78}, "notes_on_the_results": {"notes": ["The crystal's relaxation moved far from the starting structure.", "Through its 5 Cl, Mn shares a face with 1 Sn, and corners with 2 Mn (Mn–Cl–Mn 180°) and 4 Sn. Through its 6 Cl, Sn shares a face with 1 Mn, and corners with 4 Mn and 4 Sn (Sn–Cl–Sn 119°).", "The strongest bonds, judged by their lengths, form layers, and the shortest contact between those is Sn–Cl at 3.13 Å.", "Occupations of the d shells' natural orbitals, out of 1 for each spin, with U = 1.7 eV on Mn: Mn, majority 1.00 × 2, 0.99 × 3 and minority 0.11, 0.07, 0.04, 0.03 × 2."]}, "run_times": {"relaxation_and_ground_state": ["The learned potential PET-OMat, first guess at the structure, which DFT may not use (12 atoms): 8 s on 4 vCPUs (Intel Xeon).", "r²SCAN+U+rVV10 single point, 7 runs (spin-polarised): from 7 s to 17 s (both of those: 12 atoms, 24 k-points, light settings) on 4 vCPUs, summing to 74 s.", "r²SCAN+U+rVV10 single point, 10 runs (spin-polarised, light settings): from 4 s (24 atoms, 12 k-points) to 24 s (24 atoms, 36 k-points) on 16 vCPUs, summing to 96 s.", "r²SCAN+U+rVV10 relaxation, 5 runs (spin-polarised): from 5 s (12 atoms, 36 k-points, 2 steps) to 67 s (12 atoms, 24 k-points, 14 steps) on 16 vCPUs, summing to 2.1 min.", "r²SCAN+U+rVV10 single point with band energies, 4 runs (24 atoms, spin-polarised): from 14 s (16 k-points, bands at 14 k-points) to 87 s (72 k-points, bands at 90 k-points) on 16 vCPUs (Intel Xeon), summing to 3.9 min.", "r²SCAN+U+rVV10+SOC single point with band energies (24 atoms, 16 k-points, bands at 14 k-points): 84 s on 16 vCPUs (Intel Xeon).", "Together these used 2.5 vCPU-hours."]}}